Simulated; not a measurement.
{"formula": "W2Co3Si", "space_group": "P6_3/mmc", "property": "magnetocrystalline anisotropy and orbital moments", "method": {"name": "r²SCAN with spin–orbit coupling, in the projected form, by second variation, summed by tetrahedra, without the spins' canting", "program": "dft", "known_error": "On 20 ferromagnetic metals in our tests, given their measured structures and orders, it had the measured easy direction for 16 and the anisotropy constant within a factor of two for 10, but another order can reverse its sign. r²SCAN has no unique form for spins that can tilt. On 60 random magnets with small cells, in the DFT code but with smearing, older PAW data and coarser k-meshes, the spin–orbit part in its multicollinear form, which we trust less, differed from the projected form's by a median of 21%, and had the other sign for 6."}, "notes": ["With so heavy an element, second variation can be a third off a self-consistent result.", "The anisotropy is for 0 K, and includes the dipolar energy. We haven't tested the orbital moments against measurements.", "The remaining notes are on the crystal's structure and ground state.", "r²SCAN puts the magnetic metals Cr, Fe and Co too low in energy beside many of their compounds, so one that has been made can seem unstable, most of all where that element is among its competing phases."], "caution": "The crystal's structure or ground state is in some doubt; see the notes after the results.", "structure": {"cell": {"a": 4.714, "c": 7.373}, "sites": [["W", "4f", "1/3", "2/3", 0.0641], ["Co", "6h", 0.8294, 0.6588, 0.25], ["Si", "2a", 0, 0, 0]], "relaxed_in": "r²SCAN", "starting_structure": "a calculated one, made by putting other elements into a structure from the Materials Project or the Crystallography Open Database and relaxing it with the learned potential PET-OMat"}, "values": {"anisotropy_constant_MJ_per_m3": -3.0, "anisotropy_energy_meV_per_magnetic_atom": -0.44, "easy_plane_at_right_angles_to": "c", "direction_is_clear_of_the_k_point_error": true, "spin_magnetisation_T": 0.12, "orbital_moments_μB": {"spins along c": {"Co": 0.014}, "spins along a": {"Co": 0.027}}}, "ground_state": {"method": "r²SCAN", "program": "dft", "energy_above_hull_meV_per_atom": 24, "magnetic_order": "ferromagnetic", "kind_of_order_is_decided_in_this_method": false}, "notes_on_the_results": {"notes": ["Spin–orbit coupling is added to the collinear state by second variation. In r²SCAN the spin moments within atomic spheres are W 0.05, Co 0.22 μB.", "The spins lie in the plane at right angles to c. Along c they cost 0.44 meV per magnetic atom more, so K = −3.00 MJ/m³, to within about 0.25 from the k-points and how they are summed.", "In meV per magnetic atom, the energy along a less that along c is made of −0.369 from spin–orbit coupling in second variation with smearing, −0.073 from removing the smearing and +0.000 from the dipolar fields between the atoms (without a sample's shape). Half the change in each element's spin–orbit energy is W −0.311, Co −0.058, Si +0.000. That splits what two elements cause together equally between them, and would add up to the first part if second order were exact.", "Orbital moments are means over a site's atoms, projected on orthogonalised (Löwdin) atomic orbitals, in second variation, and positive where parallel to the atom's spin.", "The anisotropy field 2|K|/M would be 61.3 T, but no field, magnetic hardness or energy product is given as a value where μ₀M is under 0.2 T.", "The dipolar part is summed over the spin density of the run without spin–orbit coupling. It leaves out each atom's field on itself, taking an atom to be all the points that lie nearest to it.", "In its projected form, r²SCAN sees the spin density only along the direction that is being tested, so a tilt of the spins away from that direction has no exchange field. Symmetry lets the spins cant when they lie along some of these directions. The projected form leaves out the energy of that canting, which can exceed the whole anisotropy, and reverse its sign.", "The finest k-mesh has 8,640 points. The directions' energies are summed on it by tetrahedra, which have no smearing but converge more slowly with the k-mesh. The density, the spin and orbital moments and the elements' shares have a Gaussian smearing of 0.1 eV. The PAW data and the cutoff, of 561 eV, are the defaults of the DFT code.", "The remaining notes are on the crystal's structure and ground state.", "Another structure of this formula, one from our own calculations in space group Cmcm, lies 14 meV per atom below the crystal.", "The magnetic order is undecided, since the lowest states are too close to rank with confidence. DFT often gives a metal weak moments that the real one lacks, so this one's may not be real."]}, "run_times": {"this_property": ["r²SCAN single point (12 atoms, 320 k-points, spin-polarised): 15 s on 4 vCPUs (AMD EPYC).", "NumPy and SciPy, dipolar sum over the spin density: 4 s on 4 vCPUs (AMD EPYC).", "r²SCAN single point with force-theorem magnetic anisotropy, continued from the converged state, 2 runs (12 atoms, 320 k-points, spin-polarised): 2.2 min (2,560-point k-mesh for the non-self-consistent bands) and 4.2 min (8,640-point k-mesh for the non-self-consistent bands) on 4 vCPUs (AMD EPYC).", "Together these used 27 vCPU-minutes."]}}